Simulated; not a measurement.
{"formula": "Fr2Li2GeO4", "space_group": "P-1", "property": "refractive index and optical absorption", "method": {"name": "r²SCAN by independent particles, moved to HSE06's gap, without excitons, local fields, phonons or spin–orbit coupling", "program": "dft", "known_error": "In our tests on 54 crystals with direct gaps over 1.2 eV, it missed the refractive index measured below the gap by 3% on average, while Abbe numbers were about a quarter too high, and absorption near the edge was often only half the measured."}, "notes": ["The remaining notes are on the crystal's structure and ground state.", "Nearly all the compounds of Fr from which the hull is built are copies of like elements' compounds, so a missing competing phase is likelier than usual.", "The gap in r²SCAN is typically 20 to 30% too narrow, by our tests."], "caution": "Some of these results are doubtful; see the notes after them.", "values": {"refractive_index_at_long_wavelengths": 1.76, "electronic_permittivity": 3.12, "refractive_index_at_589_nm": 1.79, "refractive_index_at_589_nm_by_polarisation": {"at 34° from b": 1.78, "at 45° from a": 1.79, "at 39° from c": 1.8}, "birefringence_at_long_wavelengths": 0.018, "birefringence_at_589_nm": 0.02, "abbe_number": 43, "onset_of_direct_absorption_at_1_per_μm_eV": 5.04, "onset_above_band_gap_eV": 0.45, "onset_of_direct_absorption_at_10_per_μm_eV": 6.31, "direct_absorption_at_589_nm_per_μm": 0, "efficiency_of_an_ideal_solar_cell_0.5_μm_thick_by_direct_absorption_percent": 0.0}, "structure": {"cell": {"a": 5.723, "b": 5.891, "c": 9.747, "alpha": 83.96, "beta": 76.65, "gamma": 87.17}, "sites": [["Fr", "2i", 0.0159, 0.15, 0.2938], ["Fr", "2i", 0.2815, 0.734, 0.0159], ["Li", "2i", 0.1954, 0.5855, 0.4233], ["Li", "2i", 0.4348, 0.1842, 0.4406], ["Ge", "2i", 0.3637, 0.3182, 0.6985], ["O", "2i", 0.1446, 0.3599, 0.5924], ["O", "2i", 0.2408, 0.1994, 0.87], ["O", "2i", 0.4086, 0.8591, 0.4021], ["O", "2i", 0.4798, 0.4318, 0.2971]], "relaxed_in": "r²SCAN", "starting_structure": "a guess, made by putting other elements into another crystal's structure, with its cell estimated from like compounds, by learned potentials and a fit to DFT's volumes"}, "ground_state": {"method": "r²SCAN", "program": "dft", "energy_above_hull_meV_per_atom": 0, "magnetic_order": "none"}, "notes_on_the_results": {"notes": ["Every transition is moved up by 0.86 eV, which makes the least direct gap 4.69 eV, as in HSE06. The band gap in HSE06 is 4.59 eV, and without phonons nothing is absorbed between the two.", "The transition across r²SCAN's least direct gap, at Γ, is forbidden or nearly so: its Kane energy 2|p|²/m is under 0.01 eV. The first transition at that point whose mean Kane energy is 1 eV or more lies 0.33 eV higher.", "Direct absorption that is under 1 per μm, but can still matter in a thick piece, begins at the least direct gap of 4.69 eV.", "Some polarisation reaches 1 per μm at 4.91 eV, and at 5.21 eV all of them do, a spread of 0.29 eV. The first polarisation lies at 17° from a and the last at 30° from c, 63° apart.", "Up to 12 eV, the mean ε₂, smoothed by 0.1 eV, has a peak of 3.0 at 7.7 eV.", "Spin–orbit coupling, which is left out, narrows the least direct gap by 0.05 eV, and may move the onsets by as much.", "The onsets share the error of HSE06's gap. In our tests on crystals other than halides to which it gave 4 to 6 eV, HSE06 missed 14 measured band gaps by 0.4 eV on average, nearly always too narrow, and 28 edges of absorption by as much, either way."]}, "run_times": {"this_property": ["HSE06 single point with band energies (18 atoms, 24 k-points, bands at 4 k-points): 20 s on 32 vCPUs (Intel Xeon).", "r²SCAN single point with independent-particle optics, 2 runs (18 atoms, 60 k-points): 20 s (1 k-point for the optics, 35 empty bands) and 3.9 min (64 empty bands, k·p interpolation between the k-points) on 16 vCPUs (Intel Xeon).", "Together these used 78 vCPU-minutes."]}}